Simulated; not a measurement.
{"formula": "LaAu2GaGe", "space_group": "P4/nmm", "property": "electric field gradients and quadrupole couplings", "method": {"name": "r²SCAN", "program": "dft", "known_error": "In our tests on 74 crystals, 83 quadrupole couplings of various elements lay typically 10% from the measured ones, and within 25% four times in five, though small ones can be far off."}, "notes": ["Spin–orbit coupling is left out, which can move the gradients at and beside Au. In our tests it moved some heavy elements' by next to nothing, and Bi's in Bi₂Se₃ by over half."], "caution": "Some of these results are doubtful; see the notes after them.", "structure": {"origin_choice": 2, "cell": {"a": 4.427, "c": 10.626}, "sites": [["La", "2c", 0.25, 0.25, 0.2448], ["Au", "2a", 0.75, 0.25, 0], ["Au", "2c", 0.25, 0.25, 0.6267], ["Ga", "2b", 0.75, 0.25, 0.5], ["Ge", "2c", 0.25, 0.25, 0.8634]], "relaxed_in": "r²SCAN", "starting_structure": "a calculated one from the Open Quantum Materials Database"}, "values": {"sites": null}, "ground_state": {"method": "r²SCAN", "program": "dft", "energy_above_hull_meV_per_atom": 0, "magnetic_order": "none"}, "notes_on_the_results": {"notes": ["The gradients are for atoms at rest. Vzz is the tensor's principal value of largest size, in 10²¹ V/m², and η its asymmetry. C_Q is the size of eQVzz/h, for ¹⁹⁷Au, which has spin 3/2 and Q = +547 mb (Stone, IAEA, INDC(NDS)-0833, 2021). A site's number counts its element's sites in the structure's order. None is given as a value, since a gradient at Au didn't settle.", "At Au1, Vzz = −11.0 along c and η = 0, so ¹⁹⁷Au has C_Q = 146 MHz and its NQR line at 73.0 MHz.", "The gradient at Au2 didn't settle, since its Vzz of about +0.11 changes by 0.30 on a coarser mesh of k-points.", "By Löwdin's projections, Au1's d orbitals hold 9.60 electrons, and dxy + dx²−y² − (dxz + dyz)/2 − dz² is +0.04, with z along the axis of Vzz. These counts move charge from anions to cations, so they compare only between sites with like neighbours, and to about 0.03 electron. A positive imbalance makes Vzz more positive, but uneven p orbitals, which aren't counted, often outweigh it.", "Vzz at other sites: La +4.38, Ga −4.01, Ge +2.89.", "At another element's site that isn't called unsure, a coarser mesh of k-points may change the gradient by up to a quarter, or by 0.04 × 10²¹ V/m² where it is small."]}, "run_times": {"this_property": ["r²SCAN single point with electric field gradients, 2 runs (10 atoms, 800 eV cutoff): 46 s (968 k-points) and 1.8 min (1,960 k-points) on 16 vCPUs (AMD EPYC).", "r²SCAN single point (10 atoms, 432 k-points): 32 s on 4 vCPUs (AMD EPYC).", "Together these used 43 vCPU-minutes."]}}